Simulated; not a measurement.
{"fragment": "Hf(HCl)Cp2N", "formula": "HfC10H11NCl", "abbreviations": {"Cp": "cyclopentadienyl, C5H5"}, "face": "HfN(100)", "about": "Part of a network of reactions for the thermal atomic layer deposition of HfN on itself. The slab was cut from the crystal at rev-vdW-DF2's lattice (a = 4.529 Å), and is 6.9 Å thick, with its lowest 50% of atoms held and Hf and N outermost. In rev-vdW-DF2 it had the lowest surface energy of 6 endings with the film's own formula, of 6 low-index faces that aren't polar, each in its smallest cell. In rev-vdW-DF2's tests of this slab with Cl, CO and an adatom, a finer k-mesh than the energies' moved an energy of adsorption by up to 0.02 eV (1.1%), a wider cell (where the site was the same) by 0.01 eV (0.6%), and more held layers by 0.07 eV (3.0%), where the percentages are of those energies' mean size. Its low work function can bring the program's warning of density in the vacuum, but 7.5 Å more vacuum moved the energies of NH₃, NH₂ and Br by at most 0.001 eV (0.1% of their binding). Vibrations are taken on a rigid slab, so by the reduced mass the stretch of a bond to one of its N, other than H's, can be a quarter or more too low.", "method": "Plane-wave PAW DFT. rev-vdW-DF2 made the structures and vibrations, from starts that learned potentials proposed, and r²SCAN+rVV10, optB88-vdW and RPBE are single points on those structures. optB88-vdW is close kin to rev-vdW-DF2, so their agreement shows little, and RPBE has no dispersion, so it binds large fragments too weakly. A star marks what is adsorbed. Each fragment is alone in its cell on a clean face, where a film that grows is crowded and rough. Energies are electronic, with no zero-point energy unless they say so. The slab is Hf60N60, with its lowest 60 atoms held, in a cell of 1.54 nm² by 27.5 Å, with a dipole correction. Its k-mesh is 2×2 shifted for structures and 3×3 shifted for energies, which are extrapolated from a Gaussian smearing of 0.2 eV. Each energy had a search for lower electronic states. rev-vdW-DF2's also tested for a magnet, and the other methods have spin only where it found one. Free molecules and solids were relaxed in rev-vdW-DF2 too, in cells and meshes of their own, and each method has one cutoff for them and the slab. Atoms count as bonded within 1.22 times the sum of their covalent radii plus 0.1 Å, and hollows of different stacking aren't told apart. Wavenumbers are with the slab held still, so by the reduced mass the stretch of a bond to one of its atoms is too low, by up to about half where that atom is much the lighter.", "search": "The learned potential PET-MAD relaxed 112 starts, which were made by docking it at random sites. It then tried 96 changes to the lowest. Another learned potential relaxed 144 more starts. DFT relaxed 5 of the proposed structures.", "known_errors": ["Against 9 binding energies of H, O and small molecules on Ru, Rh and Ir, derived from measurements, the mean absolute error was 0.33 eV (29% of the mean size) in rev-vdW-DF2, 0.49 (43%) in r²SCAN+rVV10, 0.33 (29%) in optB88-vdW and 0.29 (25%) in RPBE. In rev-vdW-DF2, all of them were too strong. RPBE's error is mostly that of NH₃ and two alkanes, which it binds too weakly or not at all. In rev-vdW-DF2, 7 differences between them of over 0.2 eV (0.61 on average) were 25% off, and 100% had the right sign. So rev-vdW-DF2 missed our pass mark (0.2 eV and 25%, with differences under 50% off and 85% right in sign). Trends between faces are barely tested. No measured case had a halogen, a precursor or a large ligand, or was on Mo or a compound.", "In all 26 whole reactions that were checked against tabulated enthalpies (of metal halides, carbonyls and RuO₄), all four methods put the way from the gaseous precursor to the film too far uphill, by a mean 1.6 to 1.9 eV a molecule (47% to 57% of the mean size). Their spread doesn't show this error, and how it's shared among the steps is unknown.", "A random 75 early fragments were searched again, about three times as hard and from another seed. In rev-vdW-DF2 that found a state over 0.1 eV lower (3% of a mean formation energy) in 6 of them, by at most 0.8 eV. The larger ones among them had had about 50 to 65 starts on PET-MAD, where later ones have 112."], "first_starts_that_became_something_else_on_PET-MAD": {"HfCp2(NH)Cl*": 30, "HfCp2NCl* + H*": 18, "Hf(cyclo[CH(N)CHCHCHCH])CpCl* + H*": 13, "Hf(CpH)CpNCl*": 12, "others": 33}, "outcome": "No minimum was found in which it stays whole. In rev-vdW-DF2 the lowest of its starts relaxed to HfCp2NCl* + H*.", "run_times": ["a search for a fragment's poses with the learned potential PET-MAD (144 atoms): 2,315 s on 16 vCPUs (Intel Xeon).", "relaxations with a learned potential, and not DFT (144 atoms): 49 s on one shared H100.", "rev-vdW-DF2 relaxation of a slab, 6 runs (120 to 144 atoms): 125 to 4,057 s each on 16 vCPUs (AMD EPYC, Intel Xeon).", "a run of the DFT code that needed more memory (120 atoms): 345 s on 16 vCPUs (AMD EPYC).", "rev-vdW-DF2 single point on a slab, with a search for lower electronic states (120 atoms): 1,102 s on 32 vCPUs (Intel Xeon).", "r²SCAN+rVV10 single point on a slab, with a search for lower electronic states (120 atoms): 994 s on 16 vCPUs (Intel Xeon).", "optB88-vdW single point on a slab, with a search for lower electronic states (120 atoms): 323 s on 16 vCPUs (Intel Xeon).", "RPBE single point on a slab, with a search for lower electronic states (120 atoms): 226 s on 16 vCPUs (Intel Xeon).", "rev-vdW-DF2 single point on a slab, with a search for lower electronic states (120 atoms): 122 s on 16 vCPUs (AMD EPYC)."]}